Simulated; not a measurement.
{"formula": "Zn9Ga2Al", "space_group": "P4/mmm", "property": "orbital make-up of the electronic states", "method": {"name": "r²SCAN, with Löwdin's projections of the states", "program": "our DFT code", "known_error": "In our tests on 61 crystals, our DFT code and VASP agreed within 0.05 eV on a centre and 1 point on a share nine times in ten, but another choice of orbitals often changes a share by 10 to 60% of itself, and typically moves a centre by 0.1 eV, or by 0.3 for an early metal's d and 0.7 for a metal's p."}, "notes": ["Our DFT code projects the states on free atoms' orbitals, made orthogonal by Löwdin's method, and our own script averages over energy, so counts and shares are approximate.", "A shell's centre is the mean energy of the middle 80% of its filled states, over all its element's atoms, and its marks are the means around their 10% and 90% points. Its count includes its share of the bonds, so a formally empty shell has one too.", "In our tests against measurement (in arXiv:1505.05245 and arXiv:2007.11150), r²SCAN put the d states of Zn and Cd 1.6 to 3.2 eV too high.", "Energies are from the Fermi level, and states are counted down to −17 eV. A shell may have gaps between its marks, so its centre is a mean and needn't be a level. Weight in a distant band can pull a mark far out, and the centre too.", "Densities of states are of both spins, and are converged to about 5%, except beside narrow peaks and in dips. Those at the Fermi level are averaged over about 0.1 eV, so beside a steep edge they take in its tail."], "caution": "Some of these results are doubtful; see the notes after them.", "values": {"filled_shells": {"Zn 3d": {"electrons_per_atom": 10.0, "centre_eV": -7.91, "lower_mark_eV": -8.4, "upper_mark_eV": -7.4}, "Ga 4s": {"electrons_per_atom": 1.7, "centre_eV": -6.55, "lower_mark_eV": -10.2, "upper_mark_eV": -1.7}, "Ga 4p": {"electrons_per_atom": 3.3, "centre_eV": -4.05, "lower_mark_eV": -8.6, "upper_mark_eV": -0.8}, "Al 3p": {"electrons_per_atom": 3.3, "centre_eV": -4.21, "lower_mark_eV": -8.7, "upper_mark_eV": -0.8}}, "states_at_the_fermi_level_per_eV_per_atom": 0.3, "mean_states_per_eV_per_atom_in_ranges_from_the_fermi_level": {"−1.5 to 0 eV": 0.29, "−0.3 to 0 eV": 0.29, "0 to 0.3 eV": 0.27, "0 to 1.5 eV": 0.28}, "shares_at_the_fermi_level_percent": {"Ga 4p": 23, "Al 3p": 11, "Ga 4s": 4, "Zn 3d": 3, "the rest": 59}, "states_at_the_fermi_level_per_eV_per_atom_of_its_element": {"Zn 3d": 0.011, "Ga 4s": 0.072, "Ga 4p": 0.4, "Al 3p": 0.41}}, "structure": {"cell": {"a": 3.911, "c": 11.758}, "sites": [["Zn", "1a", 0, 0, 0], ["Zn", "2e", 0, 0.5, 0.5], ["Zn", "2g", 0, 0, 0.3327], ["Zn", "4i", 0, 0.5, 0.1649], ["Ga", "2h", 0.5, 0.5, 0.3327], ["Al", "1c", 0.5, 0.5, 0]], "relaxed_in": "r²SCAN", "starting_structure": "a calculated one from the Alexandria database"}, "ground_state": {"method": "r²SCAN", "program": "our DFT code", "energy_above_hull_meV_per_atom": 56, "magnetic_order": "none"}, "notes_on_the_results": {"notes": ["Within 1.5 eV of the Fermi level the density of states, per eV and atom and averaged over about 0.1 eV, is highest (0.33) at the upper end of that range. Within 1.5 eV of the Fermi level it is lowest (0.26) at +0.20 eV.", "The rest of the states lies in shells that aren't named, such as most elements' outer s, or in no orbital, as between the atoms. At the Fermi level it is so large that the named shells are a poor description. Most metals' empty p shells aren't projected on, so their neighbours' counts and shares take in part of that weight."]}, "run_times": {"this_property": ["Our DFT code, r²SCAN single point with density of states (12 atoms, 243 k-points, 1,734-point k-mesh for the density of states): 16 s on 16 vCPUs (AMD EPYC)."]}}